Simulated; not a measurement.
{"formula": "Cu3GaF8", "space_group": "P2_1", "property": "magnetic ground state among collinear orders", "method": {"name": "r²SCAN+U (U = 3 eV on Cu)", "program": "dft", "known_error": "It can choose the wrong order, or give one to a crystal that really has none, and on three antiferromagnets of divalent Cu in our tests, r²SCAN with a U made the strongest coupling 1.3 to 1.9 times the measured one. Its competing phases and elements may have used any of our builds. Put on one zero, their energies agreed within 0.13 meV per atom in nine of ten, but about one magnetic run in fifty ended in another state."}, "notes": ["The moments are spins alone, and a site's is that within a sphere whose radius is about 0.4 of its atom's shortest bond.", "A label such as Cu2 counts that element's sites, in the structure's order.", "In our tests on five chlorides and bromides, the gap in r²SCAN with a U was up to 1.5 eV too narrow. We have tested no fluoride, whose gap may be several eV too narrow.", "With a U, an order of the d orbitals can distort a crystal far more than it really does."], "caution": "Some of these results are doubtful; see the notes after them.", "values": {"magnetic_order": "ferromagnetic", "kind_of_order_is_decided_in_this_method": false, "net_moment_μB_per_formula_unit": 2.0, "magnetisation_T": 0.16, "site_moments_μB": {"Cu2": 0.74, "Cu3": 0.71, "Cu1": 0.19, "F5": 0.09, "F4": 0.09, "F7": 0.04, "F3": 0.04, "F6": 0.04, "F2": 0.04}}, "structure": {"cell": {"a": 4.651, "b": 10.126, "c": 6.109, "beta": 92.67}, "sites": [["Cu", "2a", 0.2075, 0, 0.2683], ["Cu", "2a", 0.2649, 0.2812, 0.4872], ["Cu", "2a", 0.2842, 0.5491, 0.2453], ["Ga", "2a", 0.27, 0.281, 0.9889], ["F", "2a", 0.0086, 0.2192, 0.7695], ["F", "2a", 0.0624, 0.2052, 0.2201], ["F", "2a", 0.0638, 0.446, 0.9978], ["F", "2a", 0.0775, 0.45, 0.4599], ["F", "2a", 0.4512, 0.113, 0.5107], ["F", "2a", 0.4826, 0.3508, 0.7513], ["F", "2a", 0.4849, 0.123, 0.9775], ["F", "2a", 0.4886, 0.8544, 0.7924]], "relaxed_in": "r²SCAN+U (U = 3 eV on Cu)", "starting_structure": "a calculated one from the Alexandria database"}, "ground_state": {"method": "r²SCAN+U", "program": "dft", "energy_above_hull_meV_per_atom": 67}, "notes_on_the_results": {"notes": ["By their coarse meshes of k-points, the list's energies can be several meV off.", "The runs in the list of orders had another structure, spin state or filling of the orbitals than the ground state, so their energies don't measure the coupling of its spins.", "The crystal's relaxation began in space group C222 with 12 atoms in the primitive cell, and didn't keep that symmetry.", "The lowest calculated mixture of competing phases rests on the fitted energy of Cu, with which that metal's compounds are usually off by 0.1 eV for each of its atoms, and seldom by over 0.3. Alloys and other metal-rich compounds of Cu are left out in r²SCAN+U, and one of them might lower the mixture.", "The magnetic order is undecided, since an order that lay near or below parallel spins in rougher runs has no final run on this structure. The values are for the lowest that has one.", "This is the lowest state found from 21 collinear starts. The list's distances and energies, per magnetic atom, are from rougher runs with fewer k-points, on one structure from earlier in the search, far from the final one. With the two compared states relaxed and with the full k-points, the best other state (spins opposed in half of the pairs at 3.12 Å, none at 3.19 Å, none at 3.80 Å and all at 3.83 Å) lies 2.4 meV per magnetic atom higher. The list leaves out further states, from +7.8 up. The atoms that count as magnetic here are 2/3 of the Cu.", "Parallel spins gain 178 meV per magnetic atom by a distortion that changes the crystal's symmetry, to which an opposed order led.", "Another order, which lay 2.3 meV per magnetic atom below parallel spins in the rougher runs, has no final run on this state's structure. So their lead may be smaller.", "The electrons with a U may settle in several states, and this is the lowest that a search found in this cell. The orbitals with a U have less symmetry than the starting structure, and the atoms were free to follow."]}}